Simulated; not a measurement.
{"formula": "Al2SiO5", "space_group": "P-1", "property": "point defect", "of": {"defect": "V on Al's site", "site": ["Al", "2i", 0.4504, 0.7028, 0.6988]}, "method": {"name": "r²SCAN supercell at one k-point, searched from several starting structures in PBEsol, relaxed in VASP, given its energies by single points in our DFT code, corrected for its size, and set against HSE06's band edges, with VASP's changes of energy in a larger supercell of 224 atoms", "program": "VASP 6.6.1 for the supercells' structures, with our DFT code for their energies, our DFT code for the band edges and the permittivity, and pydefect 0.10.1 for the correction", "known_error": "Twenty-nine levels of Ti to Cu, nearly all in tetrahedral semiconductors, were 0.2 eV from measured ones on average, but both in gaps of over 3.5 eV were 0.8 too high; formation energies were 0.5 eV off for Schottky and Frenkel pairs, nearly all in halides, and a like calculation of neutral oxygen vacancies was 0.8 eV off; those tests had no larger supercell. All those tests but the oxygen vacancies' had VASP's energies for the supercells, and not our DFT code's. The cells weren't relaxed again in our DFT code, which would usually change the energies only slightly. A capture's relaxation and emission peak are more sensitive to that."}, "notes": ["Only the nearest neighbours are listed, so longer bonds may be left out. An element's sites are numbered in the order in which the structure lists them. HSE06 often makes so wide a gap too narrow, by a few tenths of an eV or, in the widest, by over 2 eV, so levels may lie further from one edge or both than is given, and one just inside the true gap may be missed. The edges' error also passes into the formation energies of charged states, and of those with a shallow or localised carrier.", "The remaining notes are on the crystal's structure and ground state.", "The gap in r²SCAN is typically 20 to 30% too narrow, by our tests."], "caution": "Some of these results are doubtful; see the notes after them.", "values": {"host_band_gap_eV": 7.7, "stable_charges": [2, 1, 0, -1], "transition_levels": [{"charges": "+2/+1", "above_valence_band_eV": 1.31, "below_conduction_band_eV": 6.39}, {"charges": "+1/0", "above_valence_band_eV": 2.73, "below_conduction_band_eV": 4.97}, {"charges": "0/-1", "above_valence_band_eV": 5.12, "below_conduction_band_eV": 2.58}], "formation_energy_with_fermi_level_at_valence_band_top_eV": {"+2": -3.77, "+1": -2.45, "0": 0.27, "-1": 5.39}, "formation_energy_with_fermi_level_in_mid_gap_eV": 0.27, "growth_for_these_energies": {"favours_the_defect": "most", "chemical_potentials_from_elements_at_0_K_eV": {"V": -1.43, "Al": -3.09}, "in_equilibrium_with": ["solid SiO₂ from the Materials Project", "solid V₂O₃ from the Materials Project"]}, "unpaired_electrons": {"+2": 0, "+1": 1, "0": 2, "-1": 3}, "capture_of_a_carrier": {"charge_before": 1, "captures": "electron", "zero_phonon_line_eV": 4.97, "relaxation_energy_eV": 1.09, "mean_phonon_energy_meV": 97, "huang_rhys_factor": 11.3, "classical_barrier_to_nonradiative_capture_eV": 3.44, "emission_peak_if_radiative_eV": 3.88, "emission_width_at_300_K_eV": 0.79}}, "structure": {"cell": {"a": 5.572, "b": 7.126, "c": 7.851, "alpha": 74, "beta": 89.98, "gamma": 78.88}, "sites": [["Al", "2i", 0.042, 0.3246, 0.296], ["Al", "2i", 0.1405, 0.9004, 0.3864], ["Al", "2i", 0.3357, 0.1115, 0.083], ["Al", "2i", 0.4504, 0.7028, 0.6988], ["Si", "2i", 0.2065, 0.7037, 0.065], ["Si", "2i", 0.3106, 0.2912, 0.6684], ["O", "2i", 0.0344, 0.2911, 0.0533], ["O", "2i", 0.0711, 0.2823, 0.5547], ["O", "2i", 0.1392, 0.8785, 0.6307], ["O", "2i", 0.1669, 0.8914, 0.1524], ["O", "2i", 0.2558, 0.4983, 0.2309], ["O", "2i", 0.2555, 0.501, 0.7249], ["O", "2i", 0.3192, 0.1223, 0.3151], ["O", "2i", 0.3711, 0.1094, 0.8532], ["O", "2i", 0.4352, 0.7167, 0.9354], ["O", "2i", 0.4549, 0.7249, 0.4546]], "relaxed_in": "r²SCAN", "starting_structure": "a measured one from the Crystallography Open Database"}, "ground_state": {"method": "r²SCAN", "program": "our DFT code", "energy_above_hull_meV_per_atom": 0, "magnetic_order": "none"}, "notes_on_the_results": {"notes": ["Charges from +2 to −4 were calculated, in a supercell of 96 atoms whose images lie 9.6 Å apart. There, at one mean-value k-point, away from Γ, VASP relaxed 208 defect structures with PBEsol, and then, with r²SCAN, the best at each charge that the defect held. A relaxation stops, often at its first step in the second functional, once it is predicted to gain under 4 meV more in the first or 8 meV in the second, and that gain is counted. One that runs out of steps may have up to 50 meV left. The size correction (after Kumagai and Oba) uses a static permittivity of 7.7 to 8.3 by axis. Each of three sites of Al had its own search through the charges. The numbers here are for the site Al4, on which the defect costs least in r²SCAN, to within 0.05 eV, at a charge of 0. Of the four sites that Al has, only three were calculated.", "Aligned by the mean electrostatic potential, HSE06's valence-band top lies 0.93 eV below r²SCAN's, and its conduction-band bottom 0.14 eV above r²SCAN's, whose gap is 6.63 eV with the supercell's settings. Unless it is said below, a deep level stays put while those edges move, so its depth changes by that edge's shift.", "The formation energies and levels are from single points in our DFT code with r²SCAN, at the same k-point, on the structures that VASP relaxed: the perfect cell's and the defect's at charges of +2, +1, 0, −1, −2, −3 and −4. The elements' energies are our DFT code's too, as the chemical potentials are. The structures, the spins, the orbitals that decide which states count, the changes in the larger supercell and the relaxation that follows a capture are VASP's. So are r²SCAN's own gap and band edges above. Any other structure's energy is VASP's, plus the two codes' difference at the nearest of those charges.", "With r²SCAN, VASP also relaxed the states that are stable or nearly so in a larger supercell, of 224 atoms whose images lie 13.2 Å apart, and corrected them likewise. That changed their energies by 0.00 eV at +2, −0.02 eV at +1, 0.00 eV at 0 and +0.02 eV at −1. The results include those changes, while the structures, the relaxation that follows a capture and any other state's energy are the first cell's. Counting from the valence-band top, the first cell alone gave (+2/+1) at 1.33 eV; (+1/0) at 2.72 eV; (0/−1) at 5.10 eV.", "At a charge of +2, it has 6 O at 1.80 to 1.96 Å, where Al had 6 O at 1.88 to 1.94 Å. At a charge of +1, with one unpaired electron and 94% of the atoms' spin on one V, it has 6 O at 1.91 to 1.95 Å, where Al had 6 O at 1.88 to 1.94 Å. At a charge of 0, with two unpaired electrons and 97% of the atoms' spin on one V, it has 6 O at 1.96 to 2.04 Å, where Al had 6 O at 1.88 to 1.94 Å. At a charge of −1, with three unpaired electrons and 98% of the atoms' spin on one V, it has 6 O at 2.06 to 2.10 Å, where Al had 6 O at 1.88 to 1.94 Å.", "At a charge of +1 the defect can capture an electron from the conduction-band bottom, which frees 4.97 eV. The atoms then move, by 1.1 amu^½ Å in mass-weighted distance, and give 1.09 eV to phonons, so the emission peaks at 3.88 eV. Of that relaxation, 0.43 eV is the correction for the cell's size, mostly for the ions' polarisation beyond it. The motion and its forces are only those within the cell. By the forces that set off that motion, the phonons' mean energy is 97 meV, and so the Huang–Rhys factor is 11. That makes the band 0.77 eV wide at half its height in the cold, and 0.79 eV at 300 K. The two states' parabolas cross 3.4 eV up, which is the classical barrier to capture without light. Any error in HSE06's gap passes into these energies. Stiff modes rule the phonons' mean energy, so the Huang–Rhys factor is a lower bound. This isn't the light of a transition within V's own d or f shells, which wasn't calculated. In our tests in GaN, this method's emission peaks were 0.15 to 0.9 eV too low.", "At a charge of −4 at least one starting structure didn't settle, or rearranged the whole cell, and is left out. Where V has a partly filled d or f shell, its levels are less sure, since r²SCAN misplaces such a shell.", "The levels on the other sites are only for information, and are from r²SCAN's energies in the first supercell, counted from HSE06's valence-band top. On Al3 it costs 0.27 eV more in mid-gap, and has (+2/+1) at 1.35 eV; (+1/0) at 2.95 eV; (0/−1) at 5.26 eV. On Al1 it costs 0.19 eV more in mid-gap, and has (+2/+1) at 1.16 eV; (+1/0) at 2.87 eV; (0/−1) at 5.13 eV.", "With the Fermi level at the valence-band top, the formation energy is 15.66 eV at a charge of −2, 22.01 eV at −3 and 30.62 eV at −4. By these runs those charges are never stable, and in a larger cell the defect may not keep them.", "O₂ is taken as no richer than at 1000 K and 1 bar, and all else is at 0 K. With the Fermi level less than 2.45 eV above the valence-band top, or less than 2.30 eV below the conduction-band bottom, its energy is below zero, so it would form until it had pushed the Fermi level back."]}, "run_times": {"this_property": ["Our DFT code, r²SCAN single point (32 atoms, 36 k-points): 6 s on 16 vCPUs (AMD EPYC).", "Our DFT code, HSE06 single point with band energies (32 atoms, 24 k-points, bands at 5 k-points): 2.2 min on 16 vCPUs (AMD EPYC).", "Our DFT code, r²SCAN single point with band energies (32 atoms, 72 k-points, bands at 4 k-points): 13 s on 16 vCPUs (AMD EPYC).", "Our DFT code, r²SCAN DFPT Γ-point phonons, permittivity and Born charges with their ground state (32 atoms, 36 k-points, further k-points of its own for the field's response): 88 s on 16 vCPUs (AMD EPYC).", "pydefect, finite-size charge corrections, 188 runs: 2 to 4 s each on 4 vCPUs, summing to 7.2 min.", "Our DFT code, r²SCAN single point, 8 runs (96 atoms, 1 k-point): from 21 s to 1.9 min (spin-polarised, charged cell) on 4 vCPUs (Intel Xeon), summing to 9.7 min.", "Its runs, timed or not, include those on the perfect crystal, and any on an element, but not those behind its hull of competing phases."]}}